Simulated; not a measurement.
{"formula": "Na2PbUS4", "space_group": "P2/m", "property": "Bader charges", "method": {"name": "r²SCAN, with Bader's analysis of the density", "program": "our DFT code", "known_error": "In our tests on over 100 crystals, our DFT code's and VASP's mean charges of an element differed by 0.01 e in the median, and by about 0.3 e at most, in perchlorates, where our DFT code's match a calculation with all the electrons."}, "notes": ["Sites are numbered by element in the order of the structure's list, and are given only where an element's atoms differ by 0.05 e or more.", "A Bader charge is not an oxidation state: in a salt it's usually smaller, and in an alloy it also counts how the atoms share the space.", "Our own script averages the atoms' charges, and gives any maximum of the density on a bond between two like atoms of a non-metal or metalloid to those atoms.", "The values leave out spin–orbit coupling.", "The remaining notes are on the crystal's structure and ground state.", "A partly filled 5f shell has several states in r²SCAN, and a calculation can end in one that is up to 0.1 eV per atom above the lowest, with another gap and another ranking of the magnetic orders.", "The ground state's moments on uranium are the spins alone, without the orbital moments that spin–orbit coupling brings. The real moments on uranium, and their order, may be quite different, or they may vanish.", "r²SCAN puts the filled 5f levels of uranium too high and the empty ones too low, so the real gap may be much wider than r²SCAN's.", "r²SCAN can choose the wrong magnetic order, or give one to a crystal that really has none."], "caution": "The crystal's structure or ground state is in some doubt; see the notes after the results.", "structure": {"cell": {"a": 6.98, "b": 4.112, "c": 7.214, "beta": 109.6}, "sites": [["Na", "1a", 0, 0, 0], ["Na", "1f", 0, 0.5, 0.5], ["Pb", "1e", 0.5, 0.5, 0], ["U", "1g", 0.5, 0, 0.5], ["S", "2m", 0.2658, 0, 0.7262], ["S", "2n", 0.269, 0.5, 0.2729]], "relaxed_in": "r²SCAN", "starting_structure": "a calculated one from the Alexandria database"}, "values": {"mean_charges_e": {"Na": 0.87, "Pb": 1.06, "U": 2.11, "S": -1.23}, "charges_of_unlike_sites_e": {"S1": -1.19, "S2": -1.26}, "mean_basin_volumes_Å3": {"Na": 9.8, "Pb": 24.2, "U": 20.0, "S": 32.8}}, "ground_state": {"method": "r²SCAN", "program": "our DFT code", "energy_above_hull_meV_per_atom": 20, "magnetic_order": "antiferromagnetic", "kind_of_order_is_decided_in_this_method": false}, "notes_on_the_results": {"notes": ["The remaining notes are on the crystal's structure and ground state.", "The magnetic order is undecided, since the lowest states are too close to rank with confidence."]}, "run_times": {"this_property": ["Our DFT code, r²SCAN single point with Bader charges (16 atoms, 120 k-points, spin-polarised): 55 s on 16 vCPUs (Intel Xeon)."]}}